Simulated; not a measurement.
{"formula": "SbP2O7", "space_group": "P2_1", "property": "electric field gradients and quadrupole couplings", "method": {"name": "r²SCAN", "program": "dft", "known_error": "In our tests on 74 crystals, none a known magnet or with a U, 83 quadrupole couplings lay typically 10% from the measured ones, but small ones can be far off, and in four salts with nearly degenerate d orbitals Fe's Mössbauer splittings were mostly 1.6 to 3 times too large."}, "notes": ["The gradients are for atoms at rest. Vzz is the tensor's principal value of largest size. A coupling is the size of eQVzz/h, for the isotope's tabulated quadrupole moment Q (Stone, IAEA, INDC(NDS)-0833, 2021). A site's number counts its element's sites in the structure's order.", "Spin–orbit coupling is left out, which can move the gradients at and beside Sb. In our tests it moved some heavy elements' by next to nothing, and Bi's in Bi₂Se₃ by over half.", "The gradients are those of the magnetic state, whose order, uneven filling of the orbitals or slight distortion can give a site a gradient or an asymmetry that the structure's symmetry forbids. Where it makes a site's atoms differ, the largest is given. An NQR line leaves out the hyperfine field of that order, which would split it.", "The remaining notes are on the crystal's structure and ground state.", "r²SCAN can choose the wrong magnetic order, or give one to a crystal that really has none."], "caution": "The crystal's structure or ground state is in some doubt; see the notes after the results.", "structure": {"cell": {"a": 4.97, "b": 8.376, "c": 7.171, "beta": 109.05}, "sites": [["Sb", "2a", 0.2177, 0, 0.2253], ["P", "2a", 0.2052, 0.7302, 0.596], ["P", "2a", 0.3986, 0.3181, 0.02], ["O", "2a", 0.0543, 0.1961, 0.3407], ["O", "2a", 0.1141, 0.8241, 0.4049], ["O", "2a", 0.1848, 0.4542, 0.9779], ["O", "2a", 0.2664, 0.1523, 0.008], ["O", "2a", 0.3719, 0.5791, 0.5881], ["O", "2a", 0.4095, 0.8489, 0.7562], ["O", "2a", 0.4092, 0.82, 0.1078]], "relaxed_in": "r²SCAN", "starting_structure": "a calculated one from the Materials Project"}, "values": {"sites": {"Sb": {"Vzz_1e21_V_per_m2": 3.15, "asymmetry": 0.77, "Vzz_axis": "at 38° to its shortest bond (to O)", "isotope": "121Sb", "quadrupole_coupling_size_MHz": 41.4, "highest_NQR_line_MHz": 11.4}, "P1": {"Vzz_1e21_V_per_m2": 4.62, "asymmetry": 0.17}, "P2": {"Vzz_1e21_V_per_m2": 4.38, "asymmetry": 0.03}, "O1": {"Vzz_1e21_V_per_m2": 11.3, "asymmetry": 0.31, "isotope": "17O", "quadrupole_coupling_size_MHz": 7.01, "highest_NQR_line_MHz": 2.06}, "O2": {"Vzz_1e21_V_per_m2": 12.2, "asymmetry": 0.28, "isotope": "17O", "quadrupole_coupling_size_MHz": 7.56, "highest_NQR_line_MHz": 2.23}, "O3": {"Vzz_1e21_V_per_m2": 11.3, "asymmetry": 0.38, "isotope": "17O", "quadrupole_coupling_size_MHz": 7.01, "highest_NQR_line_MHz": 2.05}, "O4": {"Vzz_1e21_V_per_m2": 11.2, "asymmetry": 0.43, "isotope": "17O", "quadrupole_coupling_size_MHz": 6.95, "highest_NQR_line_MHz": 2.01}, "O5": {"Vzz_1e21_V_per_m2": 10.9, "asymmetry": 0.5, "isotope": "17O", "quadrupole_coupling_size_MHz": 6.75, "highest_NQR_line_MHz": 1.94}, "O6": {"Vzz_1e21_V_per_m2": 13.4, "asymmetry": 0.46, "isotope": "17O", "quadrupole_coupling_size_MHz": 8.28, "highest_NQR_line_MHz": 2.39}, "O7": {"Vzz_1e21_V_per_m2": 11.4, "asymmetry": 0.33, "isotope": "17O", "quadrupole_coupling_size_MHz": 7.06, "highest_NQR_line_MHz": 2.07}}}, "ground_state": {"method": "r²SCAN", "program": "dft", "energy_above_hull_meV_per_atom": 69, "magnetic_order": "antiferromagnetic"}, "notes_on_the_results": {"notes": ["By Löwdin's projections, Sb's p orbital along the axis of Vzz holds 0.50 electrons, and the two across it 0.52 each on average. These counts move charge from anions to cations, so they compare only between sites with like neighbours, and to about 0.03 electron. In our tests an imbalance of under 0.2 electron followed the gradient poorly.", "The remaining notes are on the crystal's structure and ground state.", "The crystal lies 69 meV per atom above another structure of this formula, one from the Materials Project in space group Pna2_1.", "In r²SCAN, a gap as narrow as this crystal's is often half the real one, or less.", "By the formula's charges, its Sb has a partly filled s shell, so in the real crystal those ions may split into two valences, and have no moments. In our tests the lowest forms of BaBiO₃, SrBiO₃ and BiO₂ had two Bi sites and no moments."]}, "run_times": {"this_property": ["r²SCAN single point with electric field gradients (20 atoms, 144 k-points, spin-polarised): 50 s on 16 vCPUs (AMD EPYC).", "r²SCAN single point (20 atoms, 144 k-points, spin-polarised): 59 s on 16 vCPUs (AMD EPYC).", "Together these used 29 vCPU-minutes."]}}